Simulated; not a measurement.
{"formula": "TiGe2", "space_group": "Fddd", "property": "lattice thermal conductivity", "of": {"temperature_K": 600}, "method": {"name": "the phonons' Boltzmann equation with three-phonon, four-phonon and isotope scattering but none by electrons, and wave-like tunnelling between branches, on forces from r²SCAN", "program": "The DFT code, phono3py 4.13 and FourPhonon 1.3, with our own scripts for the force constants", "known_error": "In our test on six metals, against the lattice's part in published calculations that have the electrons' scattering, three came within 15% and three were about 2 to 4 times too high, and four carbides and nitrides that we checked for their high values were 4 to 9 times too high."}, "notes": ["The conductivity is a mean over directions, for the perfect lattice as it is at 0 K, whether or not that survives to this temperature.", "The force constants were fitted to the forces in 156 randomly displaced supercells, without the long-range forces of Born charges, which need a gap.", "In r²SCAN the crystal has no gap, or one of under 0.1 eV. Heat that electrons carry, which is most of a good metal's, is left out, and so is their scattering of phonons. In our test, InAs, InSb and black phosphorus, whose calculated gaps are under 0.1 eV, came within 13% of their measured conductivities. Cu, TiC and θ-TaN came within 15% of the lattice's part in published calculations that have that scattering, but W was 4 times as high. Al was about 2 to 3.5 times as high as published even without it. TiN, HfN, TaC and NbC, which were checked for their high values, were 4 to 9 times as high as published lattice parts.", "The strongest bonds set the cubic forces' share, which says little of a loosely held atom.", "The carriers' medians are weighted by the heat that each mode carries, and that of the free path needn't be the product of the other two. These medians follow whichever modes still carry the heat, so more scattering can raise them.", "The carriers' speed along a direction is only its part that way, and the figures that name no direction are of the mean.", "Branches are counted from the lowest at each wavevector.", "The phonons' mesh has 2,156 wavevectors, and a listed mode's share of the heat is that of all its equivalent wavevectors together. The modes nearest Γ also stand for the longer waves that the mesh misses, so their shares, and those of the lowest frequencies, depend on the mesh.", "Tunnelling between branches is in the conductivity, and is left out of the shares of the heat and of the medians. Tunnelling isn't calculated again for any figure in grains, with one isotope or without four-phonon scattering.", "The grains' walls are taken to scatter every phonon.", "The heat capacity and the diffusivity too are the vibrations' alone.", "The supercells' electrons are smeared by 0.2 eV, which weakens any anomaly that comes from the Fermi surface.", "Wavevectors q are in the reciprocal axes of the conventional cell.", "The remaining notes are on the crystal's structure and ground state.", "A real form can lie above another if it is made at high pressure or temperature. DFT can also misrank two forms, as r²SCAN puts rutile above anatase, and hcp Co above bcc."], "caution": "The crystal's structure or ground state is in some doubt; see the notes after the results.", "values": {"conductivity_W_per_m_K": 4.6, "conductivity_by_axis_W_per_m_K": {"a": 3.6, "b": 3.4, "c": 6.9}, "isotopically_pure_conductivity_W_per_m_K": 4.8, "conductivity_in_100_nm_grains_W_per_m_K": 3.4, "lattice_thermal_diffusivity_mm2_per_s": 1.8, "isochoric_heat_capacity_MJ_per_m3_K": 2.57, "heat_carriers": {"median_free_path_nm": 17, "median_speed_km_per_s": 3.1, "median_lifetime_ps": 5.4, "percent_of_heat_capacity_that_carries_half_the_heat": 1.2}, "heat_carriers_along_the_best_direction": {"median_speed_km_per_s": 2.2, "median_lifetime_ps": 3.8, "percent_of_heat_capacity_that_carries_half_the_heat": 1.2}, "heat_carriers_along_the_worst_direction": {"median_speed_km_per_s": 2.7, "median_lifetime_ps": 8.5, "percent_of_heat_capacity_that_carries_half_the_heat": 0.24}, "frequency_below_which_heat_is_carried_cm-1": {"50%": 76, "90%": 178}, "percent_of_heat_by_frequency_cm-1": {"0 to 20": 6, "20 to 40": 17, "40 to 60": 17, "60 to 80": 13, "80 to 100": 11, "100 to 120": 6, "120 to 140": 5, "140 to 160": 8, "160 to 180": 9, "180 to 200": 5, "over 200": 4}, "percent_of_heat_by_branch": {"1": 24, "2": 19, "3": 25, "4": 3, "5": 2, "6": 2, "7 to 18": 25}, "modes_that_carry_the_most_heat": [{"branch": 1, "at": "q = (0, 1/7, 0)", "equivalent_wavevectors": 2, "frequency_cm-1": 17, "speed_km_per_s": 3.1, "lifetime_ps": 230, "percent_of_heat": 3.5}, {"branch": 3, "at": "q = (0, 1/7, 1/7)", "equivalent_wavevectors": 4, "frequency_cm-1": 45, "speed_km_per_s": 5.8, "lifetime_ps": 36, "percent_of_heat": 3.4}, {"branch": 1, "at": "q = (0, 0, 1/7)", "equivalent_wavevectors": 2, "frequency_cm-1": 17, "speed_km_per_s": 3.1, "lifetime_ps": 180, "percent_of_heat": 2.6}, {"branch": 3, "at": "q = (0, 0, 1/7)", "equivalent_wavevectors": 2, "frequency_cm-1": 37, "speed_km_per_s": 6.8, "lifetime_ps": 32, "percent_of_heat": 2.4}, {"branch": 3, "at": "q = (1/11, 1/7, 1/7)", "equivalent_wavevectors": 8, "frequency_cm-1": 56, "speed_km_per_s": 5.6, "lifetime_ps": 12, "percent_of_heat": 1.9}, {"branch": 3, "at": "q = (0, 1/7, 0)", "equivalent_wavevectors": 2, "frequency_cm-1": 32, "speed_km_per_s": 5.8, "lifetime_ps": 29, "percent_of_heat": 1.6}, {"branch": 3, "at": "q = (1/11, 0, 1/7)", "equivalent_wavevectors": 4, "frequency_cm-1": 50, "speed_km_per_s": 6.0, "lifetime_ps": 14, "percent_of_heat": 1.6}, {"branch": 2, "at": "q = (1/11, 0, 0)", "equivalent_wavevectors": 2, "frequency_cm-1": 22, "speed_km_per_s": 3.6, "lifetime_ps": 52, "percent_of_heat": 1.2}], "heat_capacity_weighted_anharmonic_linewidth_percent_of_frequency": 2.3, "cubic_forces_at_classical_thermal_displacements_percent_of_harmonic": 22, "four_phonon_percent_of_heat_carrying_phonons_scattering": 12, "tunnelling_percent_of_conductivity": 4}, "structure": {"origin_choice": 2, "cell": {"a": 5.031, "b": 8.617, "c": 8.754}, "sites": [["Ti", "8a", 0.125, 0.125, 0.125], ["Ge", "16f", 0.125, 0.4571, 0.125]], "relaxed_in": "r²SCAN", "starting_structure": "a calculated one from the Materials Project"}, "ground_state": {"method": "r²SCAN", "program": "dft", "energy_above_hull_meV_per_atom": 48, "magnetic_order": "none"}, "notes_on_the_results": {"notes": ["The conductivity would be 15% higher without four-phonon scattering, and 1% lower in the relaxation-time approximation.", "Our own correction for the longest sound waves, which phono3py's mesh samples poorly, gives 11% of the conductivity.", "A separate calculation of its harmonic spectrum, by frozen waves, found no imaginary mode at its own wavevectors.", "The remaining notes are on the crystal's structure and ground state.", "Another structure of this formula, one built by analogy with a form of HfGe₂, in space group Cmcm, lies 10 meV per atom below the crystal."]}, "run_times": {"this_property": ["Drawing of randomly displaced supercells: 1 s on 4 vCPUs (Intel Xeon).", "r²SCAN single point, 140 runs: from 8 s (18 atoms, 60 k-points) to 70 s (30 atoms, 98 k-points) on 16 vCPUs, summing to 46 min.", "r²SCAN single point, 20 runs: from 21 s (18 atoms, 45 k-points) to 67 s (24 atoms, 3×3×3 k-mesh) on 4 vCPUs (AMD EPYC), summing to 14 min.", "phono3py and FourPhonon, phonon Boltzmann transport with three-phonon scattering and randomly sampled four-phonon processes, after a fit of force constants to given forces (6 atoms, 2,156 three-phonon q-points): 6.6 min on 16 vCPUs (AMD EPYC).", "Together these used 15 vCPU-hours."]}}